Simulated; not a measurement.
{"formula": "KCuS", "space_group": "Pnma", "property": "point defect", "of": {"defect": "interstitial H"}, "method": {"name": "r²SCAN+rVV10 supercell at one k-point, searched from several starting structures in PBEsol, corrected for its size, and set against HSE06's band edges", "program": "VASP 6.6.1, with our DFT code for the band edges and the permittivity, and pydefect 0.10.1 for the correction", "known_error": "Hydrogen's levels were 0.07 eV from measured ones on average in eight semiconductors; formation energies were 0.5 eV off for Schottky and Frenkel pairs, nearly all in halides, and a like calculation of neutral oxygen vacancies was 0.8 eV off."}, "notes": ["Charges from +1 to −1 were calculated, in a supercell of 48 atoms whose images lie 12.1 Å apart. There, at one mean-value k-point, away from Γ, VASP relaxed eleven defect structures with PBEsol, and then, with r²SCAN+rVV10, the best at each charge that the defect held. A relaxation stops, often at its first step in the second functional, once it is predicted to gain under 4 meV more in the first or 8 meV in the second, and that gain is counted. One that runs out of steps may have up to 50 meV left. The size correction (after Kumagai and Oba) uses a static permittivity of 5.1 to 6.7 by axis.", "H₂ is taken as no richer than at 1000 K and 1 bar, and all else is at 0 K. Steam and hydrogen's other gaseous compounds are counted only as solids at 0 K, so in a crystal that hydrogen reduces easily the true formation energy is higher.", "Only its likeliest places were calculated, so a lower one may have been missed. Only the nearest neighbours are listed, so longer bonds may be left out. HSE06 often makes so wide a gap too narrow, by a few tenths of an eV or, in the widest, by over 2 eV, so levels may lie further from one edge or both than is given, and one just inside the true gap may be missed. The edges' error also passes into the formation energies of charged states, and of those with a shallow or localised carrier.", "The remaining notes are on the crystal's structure and ground state.", "A real form can lie above another if it is made at high pressure or temperature. DFT can also misrank two forms, as r²SCAN puts rutile above anatase, and hcp Co above bcc.", "r²SCAN+rVV10 puts Cu's and Ag's filled d levels too high, so such a compound's gap is typically 0.6 to 1.1 eV too narrow, and can close."], "caution": "Some of these results are doubtful; see the notes after them.", "structure": {"cell": {"a": 10.629, "b": 5.224, "c": 6.179}, "sites": [["K", "4c", 0.1556, 0.25, 0.4791], ["Cu", "4a", 0, 0, 0], ["S", "4c", 0.4114, 0.25, 0.7278]], "relaxed_in": "r²SCAN+rVV10", "starting_structure": "a calculated one from the Materials Project"}, "values": {"host_band_gap_eV": 2.94, "stable_charges": [1, 0, -1], "transition_levels": [{"charges": "+1/0", "above_valence_band_eV": 0.85, "below_conduction_band_eV": 2.09}, {"charges": "0/-1", "above_valence_band_eV": 1.81, "below_conduction_band_eV": 1.13}], "formation_energy_with_fermi_level_at_valence_band_top_eV": {"+1": 0.68, "0": 1.53, "-1": 3.34}, "formation_energy_with_fermi_level_in_mid_gap_eV": 1.53, "growth_for_these_energies": {"favours_the_defect": "most", "chemical_potentials_from_elements_at_0_K_eV": {"H": -0.71}, "in_equilibrium_with": ["H₂ gas at 1000 K and 1 bar"]}, "unpaired_electrons": {"+1": 0, "0": 1, "-1": 0}, "capture_of_a_carrier": {"charge_before": -1, "captures": "hole", "zero_phonon_line_eV": 1.81, "relaxation_energy_eV": 0.37, "mean_phonon_energy_meV": 68, "huang_rhys_factor": null, "classical_barrier_to_nonradiative_capture_eV": 1.39, "emission_peak_if_radiative_eV": 1.43, "emission_width_at_300_K_eV": 0.4}}, "ground_state": {"method": "r²SCAN+rVV10", "program": "our DFT code", "energy_above_hull_meV_per_atom": 24, "magnetic_order": "none"}, "notes_on_the_results": {"notes": ["Aligned by the mean electrostatic potential, HSE06's valence-band top lies 0.70 eV below r²SCAN+rVV10's, and its conduction-band bottom 0.34 eV above r²SCAN+rVV10's, whose gap is 1.90 eV with the supercell's settings. Unless it is said below, a deep level stays put while those edges move, so its depth changes by that edge's shift.", "At a charge of +1, it has 1 S at 1.35 Å, and one K atom has moved 1.2 Å away from it. At a charge of 0, with one unpaired electron and 64% of the atoms' spin on two Cu and one H, it has 2 Cu at 1.66 Å. At a charge of −1, it has 2 Cu at 1.76 Å.", "At a charge of −1 the defect can capture a hole from the valence-band top, which frees 1.81 eV. The atoms then move, by 3.8 amu^½ Å in mass-weighted distance, and give 0.37 eV to phonons, so the emission peaks at 1.43 eV. Of that relaxation, 0.17 eV is the correction for the cell's size, mostly for the ions' polarisation beyond it. The motion and its forces are only those within the cell. By the forces that set off that motion, the phonons' mean energy is 68 meV, and so the Huang–Rhys factor is 5.5. That makes the band 0.37 eV wide at half its height in the cold, and 0.40 eV at 300 K. The two states' parabolas cross 1.4 eV up, which is the classical barrier to capture without light. Any error in HSE06's gap passes into these energies. Stiff modes rule the phonons' mean energy, and far softer ones the atoms' motion, so that Huang–Rhys factor can't be trusted. In our tests in GaN, this method's emission peaks were 0.15 to 0.9 eV too low.", "The remaining notes are on the crystal's structure and ground state.", "Another structure of this formula, one from Alexandria in space group Cmcm, lies 12 meV per atom below the crystal."]}, "run_times": {"this_property": ["Our DFT code, r²SCAN single point, 2 runs (12 atoms): 11 s (36 k-points) and 14 s (108 k-points) on 4 vCPUs (AMD EPYC).", "Our DFT code, r²SCAN single point with band energies (12 atoms, 36 k-points, bands at 67 k-points): 7 s on 16 vCPUs (AMD EPYC).", "Our DFT code, r²SCAN single point with band energies (12 atoms, 36 k-points, bands at 15 k-points): 12 s on 4 vCPUs (AMD EPYC).", "Our DFT code, HSE06 single point with band energies (12 atoms, 32 k-points, bands at 1 k-point): 89 s on 16 vCPUs (AMD EPYC).", "Our DFT code, r²SCAN single point with band energies (12 atoms, 64 k-points, bands at 4 k-points): 13 s on 4 vCPUs (AMD EPYC).", "Our DFT code, r²SCAN DFPT Γ-point phonons, permittivity and Born charges with their ground state (12 atoms, 48 k-points, further k-points of its own for the field's response): 76 s on 16 vCPUs (AMD EPYC).", "pydefect, finite-size charge corrections, 12 runs: 2 s each on 4 vCPUs, summing to 24 s.", "Its runs, timed or not, include those on the perfect crystal, and any on an element, but not those behind its hull of competing phases."]}}